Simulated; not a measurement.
{"formula": "Cs2RbIrCl6", "space_group": "Fm-3m", "property": "relaxed structure and formation energy", "method": {"name": "r²SCAN+rVV10", "program": "dft"}, "notes": ["A learned potential took the relaxation's first steps, and DFT finished it. No distortion of lower symmetry was looked for, except any that an order of spins or orbitals brings, so the crystal may be unstable against one.", "The values with spin–orbit coupling rest on a further run, with no atom moved. All the others leave it out.", "The hull is built from a list of measured and predicted phases of these elements, in the same method. Most of those were relaxed by a learned potential and then loosely by DFT, which in a few left the potential's cell as it was.", "In our tests the cohesive energies of 22 transition metals missed by 0.4 eV per atom on average, and a compound carries its elements' errors in proportion.", "The formation energy is relative to bcc Cs, bcc Rb, fcc Ir and Cl₂ molecules.", "Our list of phases has no other structure of this formula, so none was compared.", "In our tests on compounds of Rh, Ir, Pd, Pt or Au with oxygen or a halogen, the gap in r²SCAN+rVV10 was typically 30 to 50% narrower than HSE06's, which may itself be too wide.", "With spin–orbit coupling a gap in r²SCAN+rVV10 is usually too narrow, so it needn't be nearer the real one than the gap without."], "values": {"formation_energy_eV_per_atom": -1.744, "energy_above_hull_meV_per_atom": 8, "cohesive_energy_eV_per_atom": 3.53, "band_gap_eV": 2.46, "gap_is_direct": true, "least_direct_gap_eV": 2.46, "density_g_per_cm3": 4.07, "volume_Å3_per_atom": 30.84, "magnetic_order": "none", "formation_energy_with_spin_orbit_eV_per_atom": -1.749, "band_gap_with_spin_orbit_eV": 2.23, "least_direct_gap_with_spin_orbit_eV": 2.23, "dimensions_of_bonding": 3, "is_polar": false, "nearest_neighbours_Å": {"Ir–Cl": 2.35, "Rb–Cl": 3.02, "Cs–Cl": 3.81}, "neighbours": {"Cs": "12 Cl at 3.81 Å [CsCl₁₂ cuboctahedron]", "Rb": "6 Cl at 3.02 Å [RbCl₆ octahedron]", "Ir": "6 Cl at 2.35 Å [IrCl₆ octahedron]", "Cl": "1 Ir at 2.35 Å, 1 Rb at 3.02 Å and 4 Cs at 3.81 Å"}, "lowest_mixture_of_other_formulas": [{"formula": "Cs3IrCl6", "space_group": "C2/c", "share_of_atoms": 0.667, "formation_energy_eV_per_atom": -1.762, "structure_is_by_analogy": true}, {"formula": "Rb3IrCl6", "space_group": "P2_1/c", "share_of_atoms": 0.333, "formation_energy_eV_per_atom": -1.73, "structure_is_by_analogy": true}], "energy_above_that_mixture_meV_per_atom": 8}, "structure": {"cell": {"a": 10.725}, "sites": [["Cs", "8c", 0.25, 0.25, 0.25], ["Rb", "4a", 0, 0, 0], ["Ir", "4b", 0.5, 0.5, 0.5], ["Cl", "24e", 0.2812, 0, 0]], "relaxed_in": "r²SCAN+rVV10", "before_relaxation": {"source": "a calculated one from the Alexandria database", "space_group": "Fm-3m", "cell": {"a": 10.986}, "sites": [["Cs", "8c", 0.25, 0.25, 0.25], ["Rb", "4a", 0, 0, 0], ["Ir", "4b", 0.5, 0.5, 0.5], ["Cl", "24e", 0.2842, 0, 0]]}}, "notes_on_the_results": {"notes": ["The relaxed crystal is itself among the listed phases, one from Alexandria.", "No moments survive from a start with parallel spins.", "The band gap is direct, at X."], "on_the_method": {"known_error": "On compounds with a large volume per atom in our tests, it missed measured formation enthalpies by 0.06 eV per atom and volumes by 1.7% on average. Its competing phases and elements may have used any of our builds. Put on one zero, their energies agreed within 0.13 meV per atom in nine of ten, but about one magnetic run in fifty ended in another state."}}, "run_times": {"relaxation_and_ground_state": ["The learned potential PET-MAD, first guess at the structure, which DFT may not use (10 atoms): 5 s on 4 vCPUs (AMD EPYC).", "r²SCAN+rVV10 single point, 3 runs (10 atoms): from 8 s (5×5×5 k-mesh) to 12 s (3×3×3 k-mesh, spin-polarised) on 4 vCPUs (Intel Xeon), summing to 29 s.", "r²SCAN+rVV10 relaxation (10 atoms, 3×3×3 k-mesh, 5 steps): 12 s on 4 vCPUs (Intel Xeon).", "r²SCAN+rVV10 single point with band energies, 2 runs (10 atoms, 3×3×3 k-mesh): 8 s (bands at 3 k-points) and 12 s (bands at 22 k-points) on 4 vCPUs.", "r²SCAN+rVV10+SOC single point with band energies, 2 runs (10 atoms, 3×3×3 k-mesh): 3 s (bands at 7 k-points) and 6 s (with a search for the band edges over many further k-points) on 16 vCPUs.", "Together these used 6.8 vCPU-minutes."]}}